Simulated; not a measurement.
{"formula": "MgTa2O6", "space_group": "Pbcn", "property": "point defect", "of": {"defect": "N on O's site", "site": ["O", "8d", 0.2442, 0.3745, 0.4176]}, "method": {"name": "r²SCAN supercell at one k-point, searched from several starting structures in PBEsol, relaxed in VASP, given its energies by single points in our DFT code, corrected for its size, and set against HSE06's band edges", "program": "VASP 6.6.1 for the supercells' structures, with our DFT code for their energies, our DFT code for the band edges and the permittivity, our DFT code for the search for higher spins, and pydefect 0.10.1 for the correction", "known_error": "Twenty-four acceptors' levels were 0.26 eV from measured ones on average, and mostly too deep; formation energies were 0.5 eV off for Schottky and Frenkel pairs, nearly all in halides, and a like calculation of neutral oxygen vacancies was 0.8 eV off. All those tests but the oxygen vacancies' had VASP's energies for the supercells, and not our DFT code's. For those energies the cells weren't relaxed again in our DFT code, which would usually change the energies only slightly. A capture's relaxation and emission peak are more sensitive to that."}, "notes": ["The remaining notes are on the crystal's structure and ground state.", "In a wide-gap oxide of Ti, V, Nb, Ta, Mo or W, the gap in r²SCAN is typically 0 to 15% below the measured edge of absorption, by our tests."], "caution": "Some of these results are doubtful; see the notes after them.", "structure": {"cell": {"a": 14.19, "b": 5.713, "c": 5.038}, "sites": [["Mg", "4c", 0, 0.1606, 0.25], ["Ta", "8d", 0.1598, 0.3215, 0.7424], ["O", "8d", 0.0793, 0.1155, 0.5902], ["O", "8d", 0.0962, 0.3952, 0.0712], ["O", "8d", 0.2442, 0.3745, 0.4176]], "relaxed_in": "r²SCAN", "starting_structure": "a guess, made by putting other elements into another crystal's structure, and relaxing or resizing it with learned potentials"}, "values": {"host_band_gap_eV": 5.76, "stable_charges": null, "transition_levels": [{"charges": "+3/+2", "above_valence_band_eV": null, "below_conduction_band_eV": null}, {"charges": "+2/+1", "above_valence_band_eV": null, "below_conduction_band_eV": null}, {"charges": "+1/0", "above_valence_band_eV": null, "below_conduction_band_eV": null}, {"charges": "0/-1", "above_valence_band_eV": 2.27, "below_conduction_band_eV": 3.49}], "formation_energy_with_fermi_level_at_valence_band_top_eV": {"+3": null, "+2": null, "+1": null, "0": 2.37, "-1": 4.64}, "formation_energy_with_fermi_level_in_mid_gap_eV": 1.76, "growth_for_these_energies": {"favours_the_defect": "most", "chemical_potentials_from_elements_at_0_K_eV": {"N": -1.03, "O": -3.73}, "in_equilibrium_with": ["N₂ gas at 1000 K and 1 bar", "solid Mg₄Ta₂O₉ from the Materials Project", "solid TaON from the Materials Project"]}, "unpaired_electrons": {"+3": null, "+2": null, "+1": 0, "0": 1, "-1": 0}, "capture_of_a_carrier": {"charge_before": 0, "captures": "electron", "zero_phonon_line_eV": 3.49, "relaxation_energy_eV": 1.23, "mean_phonon_energy_meV": 56, "huang_rhys_factor": null, "classical_barrier_to_nonradiative_capture_eV": null, "emission_peak_if_radiative_eV": 2.26, "emission_width_at_300_K_eV": 0.69}}, "ground_state": {"method": "r²SCAN", "program": "our DFT code", "energy_above_hull_meV_per_atom": 0, "magnetic_order": "none"}, "notes_on_the_results": {"notes": ["Charges from +3 to −1 were calculated, in a supercell of 144 atoms whose images lie 11.4 Å apart. There, at one mean-value k-point, away from Γ, VASP relaxed 19 defect structures with PBEsol, and then, with r²SCAN, the best at each charge that the defect held. A relaxation stops, often at its first step in the second functional, once it is predicted to gain under 4 meV more in the first or 8 meV in the second, and that gain is counted. One that runs out of steps may have up to 50 meV left. The size correction (after Kumagai and Oba) uses a static permittivity of 12 to 24 by axis. Of three sites it is on the one that is lowest at a charge of −1, by 0.20 and 0.84 eV in PBEsol. Its other charges were started only there, and on another site its levels may differ.", "Aligned by the mean electrostatic potential, HSE06's valence-band top lies 0.75 eV below r²SCAN's, and its conduction-band bottom 0.36 eV above r²SCAN's, whose gap is 4.66 eV with the supercell's settings. These values leave out spin–orbit coupling, which narrows the ground state's gap by 0.03 eV. Unless it is said below, a deep level stays put while those edges move, so its depth changes by that edge's shift.", "The formation energies and levels are from single points in our DFT code with r²SCAN, at the same k-point, on the structures that VASP relaxed: the perfect cell's and the defect's at charges of +3, +2, +1, 0 and −1. The elements' energies are our DFT code's too, as the chemical potentials are. The structures, the spins, the orbitals that decide which states count and the relaxation that follows a capture are VASP's. So are r²SCAN's own gap and band edges above, and the energy by which the perfect crystal traps a carrier, which therefore compares only roughly with the energies here.", "At a charge of −1, it has 3 Ta at 1.94 to 2.18 Å, where O had 3 Ta at 1.97 to 2.29 Å. At a charge of 0, with one unpaired electron and 69% of the atoms' spin on one N, it has 3 Ta at 2.06 to 2.27 Å, where O had 3 Ta at 1.97 to 2.29 Å. At a charge of +2, with one unpaired electron and 80% of the atoms' spin on one N and one O, it has 1 O at 1.34 Å, where O had 3 Ta at 1.97 to 2.29 Å (of which 3 Ta are now 2.20 to 2.69 Å away), and lies 0.6 Å off the site, and one O atom has moved 1.1 Å towards the defect's site. At a charge of +3, with two unpaired electrons and 82% of the atoms' spin on one N and one O, it has 1 O at 1.25 Å, where O had 3 Ta at 1.97 to 2.29 Å (of which 3 Ta are now 2.36 to 2.76 Å away), and lies 0.8 Å off the site, and one O atom has moved 0.9 Å towards the defect's site.", "At a charge of +1 it or the atoms near it can rearrange, but the best such structure that was found misses being stable by 0.16 eV where it comes nearest: it has 1 O at 1.52 Å and 3 Ta at 2.14 to 2.23 Å, where O had 3 Ta at 1.97 to 2.29 Å, and lies 0.6 Å off the site.", "Where a closed shell's last filled and first empty orbitals lay close in energy and were at least partly localised, our DFT code relaxed it in r²SCAN both without spin and as a triplet. For the charge of +3, where they lay 0.95 eV apart, the triplet was then relaxed in VASP too, and there it lies 0.15 eV lower than the closed shell, and so takes its place. No state with opposed spins and no net moment was sought.", "At a charge of 0 the defect can capture an electron from the conduction-band bottom, which frees 3.49 eV. The atoms then move, by 3.0 amu^½ Å in mass-weighted distance, and give 1.23 eV to phonons, so the emission peaks at 2.26 eV. Of that relaxation, 0.31 eV is the correction for the cell's size, mostly for the ions' polarisation beyond it. The motion and its forces are only those within the cell. By the forces that set off that motion, the phonons' mean energy is 56 meV. That makes the band 0.62 eV wide at half its height in the cold, and 0.69 eV at 300 K. The classical barrier to capture and the Huang–Rhys factor are too sensitive to the small forces that were left on the initial structure to be given. Any error in HSE06's gap passes into these energies. Stiff modes rule the phonons' mean energy, so a Huang–Rhys factor made from it would be a lower bound. The electron is taken from its band's edge, though by this method it first traps itself in this crystal, by 0.62 eV, which would lower the zero-phonon line by as much. In our tests in GaN, this method's emission peaks were 0.15 to 0.9 eV too low.", "The closed shell at a charge of +1 came out unstable beside a stable open one, from whose structure it wasn't started. So a lower form or spin of it may have been missed, and its energy and levels aren't settled.", "These numbers aren't settled, and are only for information. With the Fermi level at the valence-band top, the formation energy came out at 0.84 eV at a charge of +1.", "N₂ and O₂ are taken as no richer than at 1000 K and 1 bar, and all else is at 0 K. With the Fermi level near enough to the valence-band top, or less than 1.12 eV below the conduction-band bottom, its energy is below zero, so it would form until it had pushed the Fermi level back.", "No charge more positive than +3 was calculated, though it may reach one, so a level may be missing, and the formation energy too high. Each charge's spin was chosen at a k-point that splits degenerate levels, and in PBEsol unless another came close there or a triplet was run as above, so a higher one may be the true one. Only the nearest neighbours are listed, so longer bonds may be left out. In such a compound of Ta, HSE06's gap may be too wide as well as too narrow, and the levels' depths err with it. The edges' error also passes into the formation energies of charged states, and of those with a shallow or localised carrier.", "With two or more holes, this defect may have a lower structure than the search found, since the atoms around it can then bond or move in more ways than were tried. So the values that this is likeliest to change aren't given, and the others are for the structures that were found."]}, "run_times": {"this_property": ["Our DFT code, r²SCAN single point (36 atoms, 24 k-points): 12 s on 4 vCPUs (Intel Xeon).", "Our DFT code, HSE06 single point with band energies (36 atoms, 18 k-points, bands at 2 k-points): 74 s on 16 vCPUs (AMD EPYC).", "Our DFT code, r²SCAN single point with band energies (36 atoms, 50 k-points, bands at 4 k-points): 5 s on 16 vCPUs (AMD EPYC).", "Our DFT code, r²SCAN DFPT Γ-point phonons, permittivity and Born charges with their ground state (36 atoms, 24 k-points, further k-points of its own for the field's response): 77 s on 16 vCPUs (AMD EPYC).", "pydefect, finite-size charge corrections, 24 runs: 1 to 4 s each on 4 vCPUs, summing to 47 s.", "Our DFT code, r²SCAN relaxation of a supercell's atoms, to compare its spins, 2 runs (144 atoms, 1 k-point): 4.2 min (3 steps) and 18 min (spin-polarised, 5 steps) on 4 vCPUs (Intel Xeon).", "Our DFT code, r²SCAN single point, 6 runs (144 atoms, 1 k-point): from 47 s to 6.2 min (spin-polarised, charged cell) on 4 vCPUs (Intel Xeon), summing to 13 min.", "Its runs, timed or not, include those on the perfect crystal, and any on an element, but not those behind its hull of competing phases."]}}